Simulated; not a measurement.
{"formula": "TlCu2O2(SeO4)2", "space_group": "C2/m", "property": "phonon spectrum", "method": {"name": "harmonic phonons by finite displacements in r²SCAN", "program": "Our DFT code for the forces and phonopy 4.13 for the interpolation, with our own scripts for the force constants and sums", "known_error": "In our tests of r²SCAN, 11 of 136 crystals with a measured structure had an imaginary mode, and in 7 crystals whose lowest mode was at 20i to 73i cm⁻¹, VASP's lay within 9 cm⁻¹ of it."}, "notes": ["The force constants are from frozen waves at 6 distinct wavevectors, on a superlattice that is at least 11 Å across.", "The electrons are smeared by 0.15 eV, which weakens any anomaly that comes from the Fermi surface.", "The zone's boundary is listed only where a wave doubles the cell.", "The k-points can move a metal's low modes far: in our tests a denser mesh raised one by half in one metal, and made a large imaginary one real in another.", "The spectrum is that of this magnetic state, and weak moments that the real metal lacks could hide an instability.", "The dispersion's lines are in the reciprocal axes of the conventional cell, and run from Γ up to the wave that doubles the primitive cell. A point with * is interpolated, which is least sure for the lowest branches, and can make a real mode imaginary.", "A negative frequency is an imaginary one.", "Wavevectors q are in the reciprocal axes of the conventional cell.", "The vibrations are calculated without spin–orbit coupling, which can shift them with such heavy atoms.", "The remaining notes are on the crystal's structure and ground state.", "r²SCAN binds monovalent Cu in oxides too weakly against divalent Cu and the metal, by about 0.1 eV for each Cu atom in our test against measurement. So it makes Cu₂O unstable against CuO and Cu, though the real one is stable.", "Without a U, r²SCAN can turn an insulating oxide or halide with moments into a metal.", "r²SCAN can give a metal moments that are too large, or that the real one lacks, and can choose the wrong order."], "caution": "Some of these results are doubtful; see the notes after them.", "structure": {"cell": {"a": 9.492, "b": 6.047, "c": 8.81, "beta": 117.59}, "sites": [["Tl", "2a", 0, 0, 0], ["Cu", "4f", 0.25, 0.25, 0.5], ["Se", "4i", 0.4427, 0, 0.2431], ["O", "4i", 0.1808, 0, 0.5487], ["O", "4i", 0.3353, 0, 0.3437], ["O", "4i", 0.3386, 0, 0.0376], ["O", "8j", 0.0592, 0.2717, 0.2964]], "relaxed_in": "r²SCAN", "starting_structure": "a calculated one from the Materials Project"}, "values": {"has_imaginary_modes": true, "most_imaginary_frequency_cm-1": -239, "most_imaginary_at": "q = (0, 0, 1/2)", "highest_frequency_cm-1": 949, "optical_frequencies_at_gamma_cm-1": [-239, 37, 38, 50, 83, 93, 98, 103, 107, 114, 149, 171, 175, 176, 235, 236, 237, 253, 258, 315, 326, 348, 354, 355, 368, 369, 425, 466, 504, 536, 541, 557, 574, 695, 718, 743, 748, 756, 862, 864, 931, 949], "frequencies_at_zone_boundary_cm-1": {"q = (0, 0, 1/2)": [-239, 29, 31, 32, 37, 38, 50, 76, 94, 100, 108, 110, 120, 140, 168, 172, 181, 224, 236, 244, 250, 267, 317, 324, 349, 353, 358, 366, 369, 422, 463, 498, 544, 548, 559, 573, 695, 718, 742, 746, 764, 862, 865, 937, 946], "q = (1, 0, 1/2)": [-26, 29, 31, 40, 45, 62, 76, 86, 108, 111, 111, 121, 131, 138, 177, 199, 202, 220, 237, 240, 242, 264, 329, 329, 341, 347, 355, 376, 378, 422, 470, 501, 534, 540, 567, 572, 695, 719, 745, 757, 764, 869, 880, 933, 938], "q = (1/2, 1/2, 1/2)": [25, 36, 41, 45, 55, 59, 85, 93, 101, 117, 118, 142, 144, 157, 176, 188, 188, 220, 226, 266, 270, 309, 320, 327, 330, 346, 357, 368, 372, 470, 480, 519, 519, 542, 547, 653, 655, 727, 732, 754, 758, 866, 870, 935, 938], "q = (1/2, 1/2, 0)": [29, 35, 43, 49, 50, 59, 81, 91, 101, 118, 120, 140, 144, 160, 175, 189, 191, 220, 220, 268, 270, 308, 318, 326, 331, 346, 357, 366, 374, 472, 473, 519, 520, 543, 548, 653, 655, 727, 731, 753, 761, 865, 871, 934, 939], "q = (1, 0, 0)": [32, 35, 37, 38, 45, 63, 67, 89, 96, 103, 112, 125, 130, 145, 169, 194, 206, 233, 234, 240, 245, 258, 326, 328, 341, 347, 360, 367, 383, 421, 465, 498, 537, 543, 568, 572, 695, 719, 745, 758, 760, 872, 876, 934, 937]}, "dispersion_cm-1": {"(ζ, 0, 0)": {"ζ = 0": [-239, 0, 0, 0, 37, 37, 51, 83, 93, 98, 103, 107, 114, 149, 171, 175, 176, 235, 236, 237, 253, 258, 315, 326, 348, 354, 355, 368, 369, 425, 466, 504, 536, 541, 557, 574, 695, 718, 743, 748, 756, 862, 864, 931, 949], "ζ = 1/2*": [-158, 19, 23, 37, 38, 51, 57, 90, 95, 104, 107, 117, 123, 142, 171, 185, 188, 221, 240, 241, 244, 266, 325, 325, 346, 347, 356, 370, 373, 422, 467, 499, 540, 542, 562, 573, 695, 717, 746, 752, 761, 865, 872, 934, 943], "ζ = 1": [32, 35, 37, 38, 45, 63, 67, 89, 96, 103, 112, 125, 130, 145, 169, 194, 206, 233, 234, 240, 245, 258, 326, 328, 341, 347, 360, 367, 383, 421, 465, 498, 537, 543, 568, 572, 695, 719, 745, 758, 760, 872, 876, 934, 937]}, "(0, ζ, 0)": {"ζ = 0": [-239, 0, 0, 0, 37, 37, 51, 83, 93, 98, 103, 107, 114, 149, 171, 175, 176, 235, 236, 237, 253, 258, 315, 326, 348, 354, 355, 368, 369, 425, 466, 504, 536, 541, 557, 574, 695, 718, 743, 748, 756, 862, 864, 931, 949], "ζ = 1/2*": [31, 33, 37, 42, 54, 59, 90, 92, 96, 116, 126, 139, 145, 159, 164, 184, 192, 222, 227, 256, 277, 309, 321, 323, 330, 344, 360, 364, 376, 472, 478, 516, 522, 542, 546, 651, 657, 729, 729, 753, 758, 866, 869, 931, 941], "ζ = 1": [32, 35, 37, 38, 45, 63, 67, 89, 96, 103, 112, 125, 130, 145, 169, 194, 206, 233, 234, 240, 245, 258, 326, 328, 341, 347, 360, 367, 383, 421, 465, 498, 537, 543, 568, 572, 695, 719, 745, 758, 760, 872, 876, 934, 937]}, "(0, 0, ζ)": {"ζ = 0": [-239, 0, 0, 0, 37, 37, 51, 83, 93, 98, 103, 107, 114, 149, 171, 175, 176, 235, 236, 237, 253, 258, 315, 326, 348, 354, 355, 368, 369, 425, 466, 504, 536, 541, 557, 574, 695, 718, 743, 748, 756, 862, 864, 931, 949], "ζ = 1/4*": [-239, 17, 20, 24, 36, 38, 53, 78, 96, 99, 100, 114, 114, 146, 171, 172, 178, 229, 236, 241, 252, 263, 316, 325, 348, 353, 357, 368, 369, 423, 465, 500, 543, 543, 558, 574, 695, 718, 743, 746, 761, 862, 865, 933, 948], "ζ = 1/2": [-239, 29, 31, 32, 37, 38, 50, 76, 94, 100, 108, 110, 120, 140, 168, 172, 181, 224, 236, 244, 250, 267, 317, 324, 349, 353, 358, 366, 369, 422, 463, 498, 544, 548, 559, 573, 695, 718, 742, 746, 764, 862, 865, 937, 946]}}, "density_of_states": {"bin_width_cm-1": 50, "percent_of_modes": [10, 10, 10, 7, 8, 4, 9, 7, 1, 4, 7, 3, 1, 2, 5, 4, 0, 4, 4], "percent_imaginary": 0.9}, "mean_frequency_cm-1": null, "zero_point_energy_meV_per_atom": null, "vibrational_entropy_J_per_K_mol_atoms": null, "isochoric_heat_capacity_J_per_K_mol_atoms": null}, "ground_state": {"method": "r²SCAN", "program": "our DFT code", "energy_above_hull_meV_per_atom": 143, "magnetic_order": "ferromagnetic", "kind_of_order_is_decided_in_this_method": false}, "notes_on_the_results": {"notes": ["The imaginary modes weren't calculated again with more k-points, although too few can make one where the bands are steep.", "There are imaginary modes at 3 of the 6 wavevectors that were calculated. The lowest calculated mode is 239i cm⁻¹ at q = (0, 0, 1/2). It has 84% of its kinetic energy on Cu and 15% on O. Cu moves furthest. So in r²SCAN the crystal would distort at 0 K, but that functional can invent such a mode in a magnetic metal. In our test it gave a stable ferromagnet (hcp Co) a mode of about 250i cm⁻¹ in two codes, where PBEsol has a real one at 266 cm⁻¹.", "The sums over the modes don't count as values, since they need every mode to be real. With every imaginary mode, which is 0.9% of all, taken as a real one of the same size, the sums over the zone give a mean frequency of 363 cm⁻¹, a zero-point energy of 67.4 meV per atom, and at 298 K an entropy of 24.6 and a heat capacity of 18.7 J/(K·mol of atoms). The lowest gap in the spectrum runs from 383 to 421 cm⁻¹.", "It's calculated as a metal, without LO–TO splitting, so if the real crystal has a gap, the top of each band of modes may be too low.", "The forces are those of its calculated ferromagnetic order at 0 K.", "The remaining notes are on the crystal's structure and ground state.", "The magnetic order is undecided, since the lowest states are too close to rank with confidence."]}, "run_times": {"this_property": ["Our DFT code, r²SCAN single point, 125 runs (spin-polarised): from 19 s (15 atoms, 240 k-points) to 3.2 min (30 atoms, 120 k-points) on 16 vCPUs, summing to 3.6 h.", "phonopy, phonon spectrum and thermal properties from given force constants (15 atoms): 2 s on 4 vCPUs (AMD EPYC).", "phonopy, phonon density of states from given force constants (15 atoms): 2 s on 4 vCPUs (AMD EPYC).", "phonopy, phonon dispersion from given force constants (15 atoms): 1 s on 4 vCPUs (AMD EPYC).", "Together these used 58 vCPU-hours."]}}